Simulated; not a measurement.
{"formula": "LaAmBr4", "space_group": "C2/c", "property": "Bader charges", "method": {"name": "r²SCAN+rVV10, with Bader's analysis of the density", "program": "our DFT code", "known_error": "In our tests on over 100 crystals, our DFT code's and VASP's mean charges of an element differed by 0.01 e in the median, and by about 0.3 e at most, in perchlorates, where our DFT code's match a calculation with all the electrons."}, "notes": ["A Bader charge is not an oxidation state: in a salt it's usually smaller, and in an alloy it also counts how the atoms share the space.", "Our own script averages the atoms' charges, and gives any maximum of the density on a bond between two like atoms of a non-metal or metalloid to those atoms.", "The values leave out spin–orbit coupling.", "The remaining notes are on the crystal's structure and ground state.", "Nearly all the compounds of Am from which the hull is built are copies of like elements' compounds, so a missing competing phase is likelier than usual.", "In our tests against measurement, r²SCAN bound trivalent americium too weakly, by about 0.8 eV for each Am atom, and tetravalent by 0.4. So it can make americium divalent where it really isn't.", "r²SCAN puts the filled 5f levels of americium too high and the empty ones too low, so the real gap may be much wider than r²SCAN's, as it was by 1.5 to 2 eV in our tests of three dioxides.", "The ground state's two gaps alone don't show whether spin–orbit coupling has inverted the bands.", "r²SCAN+rVV10 can choose the wrong magnetic order, or give one to a crystal that really has none."], "structure": {"cell": {"a": 9.518, "b": 13.528, "c": 7.071, "beta": 125.57}, "sites": [["La", "4e", 0, 0.003, 0.25], ["Am", "4e", 0, 0.6341, 0.25], ["Br", "8f", 0.1224, 0.1812, 0.0854], ["Br", "8f", 0.1894, 0.4386, 0.2563]], "relaxed_in": "r²SCAN+rVV10", "starting_structure": "a guess, made by putting other elements into another crystal's structure, with its cell estimated from like compounds, by learned potentials and a fit to DFT's volumes"}, "values": {"mean_charges_e": {"La": 1.47, "Am": 1.49, "Br": -0.74}, "mean_basin_volumes_Å3": {"La": 22.8, "Am": 23.7, "Br": 34.3}}, "ground_state": {"method": "r²SCAN+rVV10", "program": "our DFT code", "energy_above_hull_meV_per_atom": 0, "magnetic_order": "antiferromagnetic"}, "run_times": {"this_property": ["Our DFT code, r²SCAN+rVV10 single point with Bader charges (24 atoms, 126 k-points, spin-polarised): 4.2 min on 16 vCPUs (Intel Xeon)."]}}